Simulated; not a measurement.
{"formula": "Li3TiV2O6", "space_group": "P-1", "property": "magnetocrystalline anisotropy and orbital moments", "method": {"name": "r²SCAN with spin–orbit coupling, in the projected form, by second variation, without the spins' canting", "program": "dft", "known_error": "Our tests hardly cover such a crystal, and so don't give its error. r²SCAN has no unique form for spins that can tilt. On 60 random magnets with small cells, in the DFT code but with older PAW data and coarser k-meshes, the spin–orbit part in its multicollinear form, which we trust less, differed from the projected form's by a median of 21%, and had the other sign for 6."}, "notes": ["Spin–orbit coupling is added to the collinear state by second variation. In r²SCAN the spin moments within atomic spheres are V ±1.64 μB. This calculation leaves out the U, so its moments and gap differ from the ground state's. Without spin–orbit coupling, and on a rough k-mesh, the gap is about 0.2 eV.", "The remaining notes are on the crystal's structure and ground state.", "The crystal's structure is within 0.1 Å of space group C2/m.", "In our tests on oxides, the gap in r²SCAN with a U missed measured ones by 0.5 eV on average, and was about as often too wide as too narrow.", "r²SCAN+U can choose the wrong magnetic order, or give one to a crystal that really has none.", "With a U, an order of the d orbitals can distort a crystal far more than it really does."], "caution": "Some of these results are doubtful; see the notes after them.", "structure": {"cell": {"a": 2.943, "b": 5.972, "c": 6.548, "alpha": 75.39, "beta": 77.04, "gamma": 89.36}, "sites": [["Li", "1a", 0, 0, 0], ["Li", "2i", 0.3283, 0.6672, 0.3393], ["Ti", "1c", 0, 0.5, 0], ["V", "2i", 0.3409, 0.1552, 0.344], ["O", "2i", 0.1451, 0.5889, 0.6838], ["O", "2i", 0.1638, 0.0813, 0.6691], ["O", "2i", 0.4986, 0.2729, 0.0055]], "relaxed_in": "r²SCAN+U (U = 1.4 eV on Ti and 1 eV on V)", "starting_structure": "a calculated one from the Materials Project"}, "values": {"anisotropy_constant_MJ_per_m3": 0.038, "anisotropy_energy_meV_per_magnetic_atom": 0.013, "easy_axis": "[−0.23 −0.27 1]", "hard_axis": "[1 0.36 −0.06]", "direction_is_clear_of_the_known_error": false, "orbital_moments_μB": {"spins along [−0.23 −0.27 1]": {"V": -0.027}, "spins along [1 −0.65 −0.05]": {"V": -0.026}}}, "ground_state": {"method": "r²SCAN+U", "program": "dft", "energy_above_hull_meV_per_atom": 11, "magnetic_order": "antiferromagnetic"}, "notes_on_the_results": {"notes": ["In the calculated order, spins are parallel out to 2.72 Å, and opposed in all of the V–V pairs at 2.82 Å and in all at 2.94 Å. The real crystal's pattern can be another.", "These values may be far off, even in sign, since it is an insulator whose V has 2 of one spin's d orbitals, and none of the other's, over 80% full.", "The easiest direction comes out as [−0.23 −0.27 1]. Spins along [1 −0.65 −0.05] cost 0.0130 meV per magnetic atom more, and along [1 0.36 −0.06], the hardest, 0.0733. The barrier between the first two is K = 0.0385 MJ/m³, to within about 0.0006 from the k-points and their smearing. K is less than semilocal functionals usually miss by in an insulator, so which direction is easier isn't settled.", "In meV per magnetic atom, the energy along [1 −0.65 −0.05] less that along [−0.23 −0.27 1] is made of +0.0055 from spin–orbit coupling in second variation and +0.0075 from the dipolar fields between the atoms (without a sample's shape). Half the change in each element's spin–orbit energy is Li +0.0000, Ti +0.0020, V +0.0035, O +0.0000. That splits what two elements cause together equally between them, and would add up to the first part if second order were exact.", "Orbital moments are means over a site's atoms, projected on orthogonalised (Löwdin) atomic orbitals, in second variation, and positive where parallel to the atom's spin.", "The dipolar part is summed over the spin density of the run without spin–orbit coupling. It leaves out each atom's field on itself, taking an atom to be all the points that lie nearest to it.", "In its projected form, r²SCAN sees the spin density only along the direction that is being tested, so a tilt of the spins away from that direction has no exchange field. Symmetry lets the spins cant when they lie along some of these directions. The projected form leaves out the energy of that canting, which can exceed the whole anisotropy, and reverse its sign. Second variation in the multicollinear form, which includes canting but can also give an ion a false anisotropy, above all one of spin ½, would make the whole energy along [1 −0.65 −0.05] less that along [−0.23 −0.27 1] +0.0115 meV per magnetic atom, in place of +0.0130, and [0.51 −0.45 1] the easiest direction.", "The finest k-mesh has 600 points, with a smearing of 0.05 eV. The directions are compared by their free energies at that smearing. The PAW data and the cutoff, of 594 eV, are the defaults of the DFT code.", "The anisotropy is for 0 K, and includes the dipolar energy. We haven't tested the orbital moments against measurements. The anisotropy belongs to the distorted crystal, and can be quite different in space group Cm, with which the relaxation began.", "The remaining notes are on the crystal's structure and ground state.", "The crystal's relaxation began in space group Cm with 12 atoms in the primitive cell, and didn't keep that symmetry.", "Against the structure on which the magnetic orders were first compared, the lowest one's relaxation strains the crystal by up to 2.9% and shifts atoms by up to 0.11 Å."]}, "run_times": {"this_property": ["r²SCAN single point (24 atoms, 75 k-points, spin-polarised): 38 s on 8 vCPUs (Intel Xeon).", "NumPy and SciPy, dipolar sum over the spin density: 10 s on 8 vCPUs (Intel Xeon).", "r²SCAN single point with force-theorem magnetic anisotropy, continued from the converged state, 2 runs (24 atoms, 75 k-points, 600-point k-mesh for the non-self-consistent bands, spin-polarised): 8.2 to 9.7 min each on 8 vCPUs (Intel Xeon).", "Together these used 2.5 vCPU-hours."]}}